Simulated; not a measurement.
{"formula": "CsCuZrS3", "space_group": "Cmcm", "property": "effective masses", "method": {"name": "r²SCAN without spin–orbit coupling or phonons, as the bare bands' conductivity masses, averaged over each edge's carriers at 300 K", "program": "The DFT code and BoltzTraP2 26.3.1"}, "notes": ["A carrier's mass is the harmonic mean over directions.", "The distance to the next band is the least at one k-point, among the states within 0.1 eV of the edge.", "The remaining notes are on the crystal's structure and ground state.", "r²SCAN puts Cu's and Ag's filled d levels too high, so such a compound's gap is typically 0.6 to 1.1 eV too narrow, and can close."], "caution": "Some of these results are doubtful; see the notes after them.", "structure": {"cell": {"a": 3.786, "b": 15.514, "c": 9.86}, "sites": [["Cs", "4c", 0, 0.258, 0.25], ["Cu", "4c", 0, 0.5338, 0.25], ["Zr", "4a", 0, 0, 0], ["S", "4c", 0, 0.9459, 0.25], ["S", "8f", 0, 0.3901, 0.5521]], "relaxed_in": "r²SCAN", "starting_structure": "a calculated one from the Alexandria database"}, "values": {"electron_mass_mₑ": 0.91, "electron_masses_by_direction_mₑ": {"along a": 0.32, "along c": 11, "along b": 20}, "electron_density_of_states_mass_mₑ": 3.0, "effective_density_of_conduction_states_at_300_K_per_cm3": 1.3e+20, "conduction_bottom_at": "Γ", "distance_to_the_next_conduction_band_eV": 0.0, "hole_mass_mₑ": 0.7, "hole_masses_by_direction_mₑ": {"along a": 0.33, "along c": 0.83, "along b": 29}, "hole_density_of_states_mass_mₑ": 1.4, "effective_density_of_valence_states_at_300_K_per_cm3": 4.1e+19, "valence_top_at": "Γ", "distance_to_the_next_valence_band_eV": 0.28}, "ground_state": {"method": "r²SCAN", "program": "dft", "energy_above_hull_meV_per_atom": 0, "magnetic_order": "none"}, "notes_on_the_results": {"notes": ["The gap of these bands, 0.87 eV, is well under HSE06's with spin–orbit coupling, 1.52, so their edges may be other states than the real ones, or have other shapes."], "on_the_method": {"known_error": "These bands' gap is far from HSE06's, which our tests don't cover, and a light band's mass can then be off by a factor of two or more."}}, "run_times": {"this_property": ["r²SCAN single point with band energies, 5 runs (12 atoms, 80 k-points): from 9 s (bands at 64 k-points) to 20 s (bands at 320 k-points) on 16 vCPUs (Intel Xeon), summing to 78 s.", "BoltzTraP2, band interpolation and Boltzmann transport (12 atoms, 4 bands, 442 irreducible k-points): 4 s on 4 vCPUs (AMD EPYC).", "Together these used 21 vCPU-minutes."]}}